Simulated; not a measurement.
{"formula": "K8CaSe6", "space_group": "I-42m", "property": "relaxed structure and formation energy", "method": {"name": "r²SCAN+rVV10", "program": "dft"}, "notes": ["A learned potential took the relaxation's first steps, and DFT finished it. No distortion of lower symmetry was looked for, except any that an order of spins or orbitals brings, so the crystal may be unstable against one.", "The hull is built from a list of measured and predicted phases of these elements, in the same method. Most of those were relaxed by a learned potential and then loosely by DFT, which in a few left the potential's cell as it was.", "The states at the Fermi level are averaged over about 0.1 eV.", "A label such as Se1 counts that element's sites, in the structure's order.", "The formation energy is relative to bcc K, fcc Ca and trigonal Se.", "Our list of phases has no other structure of this formula, so none was compared."], "values": {"formation_energy_eV_per_atom": -1.366, "energy_above_hull_meV_per_atom": 26, "cohesive_energy_eV_per_atom": 3.09, "band_gap_eV": 0.0, "states_at_fermi_level_per_eV_per_atom": 0.28, "unenhanced_sommerfeld_coefficient_mJ_per_K2_per_mol_of_atoms": 0.66, "density_g_per_cm3": 3.07, "volume_Å3_per_atom": 29.83, "magnetic_order": "none", "dimensions_of_bonding": 3, "is_polar": false, "nearest_neighbours_Å": {"Se–Se": 2.81, "Ca–Se": 2.91, "K–Se": 3.29}, "neighbours": {"K": "6 Se at 3.29 to 3.47 Å and 2 K at 3.33 and 3.45 Å", "Ca": "4 Se at 2.91 Å [CaSe₄, with angles of 101 and 129°]", "Se1": "2 Se at 2.81 Å (180° apart) and 8 K (4 at 3.31 and 4 at 3.39 Å)", "Se2": "1 Ca at 2.91 Å and 8 K at 3.29 to 3.47 Å"}, "shortest_distances_of_other_pairs_Å": {"K–Ca": 3.96}, "lowest_mixture_of_other_formulas": [{"formula": "K5Se3", "space_group": "I4/m", "share_of_atoms": 0.8, "formation_energy_eV_per_atom": -1.258, "structure_is_from": "the Materials Project"}, {"formula": "CaSe", "space_group": "Fm-3m", "share_of_atoms": 0.133, "formation_energy_eV_per_atom": -2.337, "structure_is_from": "the Materials Project"}, {"formula": "K2Se2", "space_group": "P-62m", "share_of_atoms": 0.067, "formation_energy_eV_per_atom": -1.11, "structure_is_from": "the Materials Project"}], "energy_above_that_mixture_meV_per_atom": 26}, "structure": {"cell": {"a": 12.62, "c": 5.62}, "sites": [["K", "16j", 0.0893, 0.276, 0.2672], ["Ca", "2a", 0, 0, 0], ["Se", "4c", 0, 0.5, 0], ["Se", "8i", 0.1469, 0.1469, 0.7756]], "relaxed_in": "r²SCAN+rVV10", "before_relaxation": {"source": "a guess, made by putting other elements into a structure that a learned potential had relaxed, and scaling its cell", "space_group": "I-42m", "cell": {"a": 12.903, "c": 5.795}, "sites": [["K", "16j", 0.0889, 0.2795, 0.2647], ["Ca", "2a", 0, 0, 0], ["Se", "4c", 0, 0.5, 0], ["Se", "8i", 0.1509, 0.1509, 0.7724]]}}, "notes_on_the_results": {"notes": ["No moments survive from a start with parallel spins."], "on_the_method": {"known_error": "On compounds with a large volume per atom in our tests, it missed measured formation enthalpies by 0.06 eV per atom and volumes by 1.7% on average. Its competing phases and elements may have used any of our builds. Put on one zero, their energies agreed within 0.13 meV per atom in nine of ten, but about one magnetic run in fifty ended in another state."}}, "run_times": {"relaxation_and_ground_state": ["The learned potential PET-MAD, first guess at the structure, which DFT may not use (15 atoms): 14 s on 4 vCPUs (AMD EPYC).", "r²SCAN+rVV10 single point, 2 runs (15 atoms): 39 s (81 k-points, light settings) and 60 s (24 k-points, spin-polarised) on 4 vCPUs (Intel Xeon).", "r²SCAN+rVV10 single point, 2 runs (15 atoms): 13 s (192 k-points) and 14 s (81 k-points, spin-polarised, light settings) on 16 vCPUs (Intel Xeon).", "r²SCAN+rVV10 relaxation (15 atoms, 81 k-points, 5 steps): 22 s on 16 vCPUs (Intel Xeon).", "r²SCAN+rVV10 single point with band energies (15 atoms, 160 k-points, bands at 82 k-points): 45 s on 16 vCPUs (Intel Xeon).", "Together these used 33 vCPU-minutes."]}}